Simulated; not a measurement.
{"formula": "ZrO2", "space_group": "P2_1/c", "property": "relaxed structure and ground state", "method": {"name": "r²SCAN+D3", "program": "dft", "in_general": "The crystal is relaxed with density functional theory in a plane-wave PAW code, using r²SCAN+D3, with spin. That is r²SCAN, a meta-GGA functional, with the D3(BJ) correction for dispersion forces. DFT starts from a learned potential's guess (PET-MAD or PET-OMat) where that lies near the starting structure, and from the starting structure too where the guess goes far. A few collinear magnetic orders are tried wherever a moment survives, and the relaxation keeps the starting symmetry unless such an order lowers it. All this is at 0 K, for perfectly ordered crystals, without zero-point energy, spin–orbit coupling or a Hubbard U. D3 adds an attraction between pairs of atoms, whose strength goes by their elements and their numbers of neighbours. It is used with Becke–Johnson damping and without its three-body term. D4 has one, but its pair terms differ too, since they depend on charges and have other fitted numbers. In the binding between layers, chains or molecules, that difference outweighed the triples in about half of 38 crystals that we compared. For some elements the pairs' strength can change abruptly with the number of neighbours, which put steps of up to 75 meV per atom in the energies of their measured crystals as we scaled the cells. Such steps turned up with Cr, Mn, Fe, Co, Ni, Ge, Mo, Tc, Ru, Pd, In, Sn, W, Re, Tl and Pb, though seldom with some of them."}, "structure": {"cell": {"a": 5.132, "b": 5.226, "c": 5.298, "beta": 99.24}, "sites": [["Zr", "4e", 0.2235, 0.0416, 0.2903], ["O", "4e", 0.0516, 0.742, 0.5203], ["O", "4e", 0.4276, 0.1601, 0.6614]], "relaxed_in": "r²SCAN+D3", "starting_structure": "a measured one from the Crystallography Open Database", "before_relaxation": {"space_group": "P2_1/c", "cell": {"a": 5.148, "b": 5.21, "c": 5.316, "beta": 99.21}, "sites": [["Zr", "4e", 0.2247, 0.0399, 0.2909], ["O", "4e", 0.051, 0.7401, 0.522], ["O", "4e", 0.432, 0.171, 0.658]]}}, "values": {"volume_Å3_per_atom": 11.69, "density_g_per_cm3": 5.84, "formation_energy_eV_per_atom": -3.775, "band_gap_eV": 4.17, "least_direct_gap_eV": 4.22, "magnetic_order": "none"}, "measured": ["Measured at 298 K: a = 5.148 Å, b = 5.210 Å, c = 5.316 Å and β = 99.21° (Suzuki-Muresan et al., Journal of Applied Crystallography, 2010; COD 2300296). The relaxed volume is 0.3% smaller. In the measured cell, the relaxed fractional coordinates put every atom within 0.07 Å of its measured place."], "notes_on_the_results": {"notes": ["Relaxed ZrO₂: space group P2_1/c, 12 atoms in the primitive cell, 11.69 Å³ per atom, 5.84 g/cm³", "Neighbours: Zr has 7 O at 2.06 to 2.25 Å. O1 has 4 Zr (1 at 2.15, 1 at 2.18 and 2 at 2.25 Å). O2 has 3 Zr (2 at 2.06 and 1 at 2.16 Å). The shortest Zr–Zr distance is 3.34 Å.", "Formation energy: −3.775 eV per atom, from ω-Zr (space group P6/mmm; r²SCAN+D3 puts this form 16 meV per atom lower than hcp Zr) and O₂ molecules.", "Magnetism: no moments survive from a start with parallel spins.", "Band gap (r²SCAN+D3): 4.17 eV, indirect, from Γ to the zone-boundary point k = (0.5, 0, 0). The least direct gap is 4.22 eV, at a point near k = (0.45, 0, 0.14). Here k is in the reciprocal axes of the conventional cell."]}, "run_times": {"this_calculation": ["r²SCAN+D3 single point, 2 runs (12 atoms): 17 s (72 k-points, spin-polarised) and 17 s (280 k-points) on 4 vCPUs.", "r²SCAN+D3 relaxation (12 atoms, 72 k-points, 8 steps): 30 s on 4 vCPUs (AMD EPYC).", "r²SCAN+D3 single point with band energies (12 atoms, 72 k-points, bands at 147 k-points): 6 s on 16 vCPUs (AMD EPYC).", "r²SCAN+D3 single point with band energies, 2 runs (12 atoms, 72 k-points): 8 s (bands at 10 k-points) and 11 s (bands at 31 k-points) on 4 vCPUs (Intel Xeon).", "s-dftd3, D3 dispersion energies at several volumes (12 atoms): 1 s on 4 vCPUs (AMD EPYC).", "Together these used 7.2 vCPU-minutes."]}}